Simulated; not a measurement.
{"formula": "Tl3Cu2PaS6", "space_group": "C2/m", "property": "band gap", "method": {"name": "HSE06, without phonons or spin–orbit coupling, but for the values that name the coupling", "program": "dft", "known_error": "In our three tests on gaps that end in an empty f level, HSE06 without spin–orbit coupling lay 0 to 1.1 eV above the measured optical gap."}, "notes": ["HSE06's band edges were sought on its k-mesh, at points where the ground state's bands lie at or near their edges, and where its own levels pointed to a narrower gap. So a place that symmetry doesn't fix is usually taken from those bands, and is only rough.", "The change that spin–orbit coupling makes to the gap is from HSE06 made self-consistent with it.", "Coordinates of k are in the reciprocal axes of the conventional cell.", "The remaining notes are on the crystal's structure and ground state.", "Few compounds of Pa have been made, so a missing competing phase is likelier than usual.", "r²SCAN+rVV10 puts Cu's and Ag's filled d levels too high, so such a compound's gap is typically 0.6 to 1.1 eV too narrow, and can close."], "caution": "Some of these results are doubtful; see the notes after them.", "values": {"band_gap_eV": 0.45, "gap_type": "indirect", "valence_top_at": "near k = (0.34, 1, 0.09)", "conduction_bottom_at": "Γ", "least_direct_gap_eV": 0.58, "least_direct_gap_at": "Γ", "band_gap_with_spin_orbit_eV": 0.46, "least_direct_gap_with_spin_orbit_eV": 0.59}, "structure": {"cell": {"a": 6.122, "b": 14.38, "c": 6.897, "beta": 110.82}, "sites": [["Tl", "2a", 0, 0, 0], ["Tl", "4g", 0, 0.3151, 0], ["Cu", "4h", 0, 0.0908, 0.5], ["Pa", "2d", 0, 0.5, 0.5], ["S", "4i", 0.2869, 0, 0.7634], ["S", "8j", 0.2031, 0.1347, 0.2932]], "relaxed_in": "r²SCAN+rVV10", "starting_structure": "a calculated one from the Alexandria database"}, "ground_state": {"method": "r²SCAN+rVV10", "program": "dft", "energy_above_hull_meV_per_atom": 55, "band_gap_eV": 0.0, "band_gap_with_spin_orbit_eV": 0.0, "magnetic_order": "none"}, "notes_on_the_results": {"notes": ["In so narrow a gap the coupling may have inverted the bands, which this calculation doesn't check."]}, "run_times": {"this_property": ["HSE06 single point with band energies, 6 runs (12 atoms): from 80 s (20 k-points, bands at 5 k-points) to 4.4 min (60 k-points, bands at 5 k-points) on 16 vCPUs (Intel Xeon), summing to 16 min.", "HSE06 single point, 3 runs (12 atoms): from 63 s (20 k-points) to 4.2 min (60 k-points) on 16 vCPUs (Intel Xeon), summing to 6.9 min.", "HSE06+SOC single point with band energies, 2 runs (12 atoms, 36 k-points): 6.3 min (bands at 1 k-point) and 13 min (bands at 5 k-points) on 32 vCPUs (Intel Xeon).", "Together these used 16 vCPU-hours."]}}